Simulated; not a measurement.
{"material": "amorphous SiO₂/largely crystalline HfO₂ with an oxide layer of 75% P and 25% In", "family": "dipole layers between amorphous silica and largely crystalline hafnia", "design": {"dopant": "P", "codopant": "In", "share": 25}, "added_cations_1e14_per_cm2": {"In": 1.81, "P": 5.44}, "method": "Learned potentials made this structure. NEP89 quenched the two films, and PET-MAD relaxed them, and then, with every mass set to 25 u, melted the middle of the stack at 5000 K, held it at 3200 K for 4.5 ps, cooled it to 1400 K in 9 ps and then to 100 K, and relaxed it. r²SCAN at 500 eV (PAW, Γ point, dipole correction) then relaxed it for up to 12 steps, towards 0.12 eV/Å. Atoms tagged 0 stayed where the potentials put them, and those tagged 2 moved as one body. The undoped stacks' and crystalline oxides' values were calculated beforehand in the DFT code, with the same PAW files. A threshold shift is the vacuum step of a blank, which is the same stack with a layer of HfO₂, less this stack's. In trials with P alone, no chain of bonds joined the silica to the hafnia in 3 of 16 cells. The shift of such a cell is that of two separate faces with the oxide between them, and not of a bonded gate stack.", "check_against_measurements": "This method missed its check: for six elements, differences between mean shifts were 0.32 V off, where 0.25 was allowed and predicting no change gives 0.44. That supports a large change's direction, and not its size. The other quantities are unchecked. No measured shift was compared for In. No measured shift was compared for P.", "limits": "There is no silicon channel, gate metal or fixed charge, and the layer was put at the interface by hand. The potentials have no explicit long-range electrostatics. PET-MAD's energies favour large dipoles more than r²SCAN's do, so it probably exaggerates differences between layers. The slab's free faces can set its gap. The melt's height is fixed by an assumed volume for each oxide, which the added thickness mostly repeats.", "note": "This is one small glass. Its step scatters from glass to glass by 0.6 to 1.2 V, depending on the layer, so only the mean of many is a prediction. A state's shares are as the DFT code divides it among the atoms, and another division would give other shares.", "zero_of_the_shifts": "The blank only adds HfO₂ to HfO₂, which should shift nothing, yet its vacuum step lies 0.26 ± 0.05 V from that of the stack with no layer, for an unknown cause. So the zero of these shifts is unsure by about that much, and those from the blank were mostly more negative than the measured ones.", "threshold_shift_of_all_cells_V": {"mean": -0.354, "standard_error": 0.098, "cells": 124, "mean_from_the_stack_with_no_layer": -0.081}, "r2SCAN": {"vacuum_step_hafnia_less_silica_eV": -1.274, "slab_gap_eV": 4.19, "highest_filled_state_shares": {"O": 0.94, "Si": 0.0, "Hf": 0.06, "P": 0.0, "In": 0.0}, "lowest_empty_state_shares": {"O": 0.54, "Si": 0.01, "Hf": 0.13, "P": 0.04, "In": 0.27}, "threshold_shift_V": 0.128, "largest_force_left_eV_per_angstrom": 0.156, "dopants": {"In": {"effective_coordination_number": 4.58, "oxygen_bond_angstrom": 2.106, "share_of_its_oxygens_on_Si": 0.2, "share_of_its_oxygens_on_Hf": 0.3}, "P": {"effective_coordination_number": 3.89, "oxygen_bond_angstrom": 1.538, "share_of_its_oxygens_on_Si": 0.17, "share_of_its_oxygens_on_Hf": 0.52}}, "Si_O_Si_bridges": 44, "oxygens_on_one_Si": 8, "O_O_bonds": 0}, "structure_from_the_learned_potentials": {"cell_angstrom": [10.5, 10.5, 30.0], "elements": "O O O O O O O O O Si O O Si Si O Si Si Si O O O O O O O Si O O O O O Si O O O O O O O O O O Si Si Si O Si O O O Si O O O Si Si O O Si Si Si O Si O Si Si O O Si O Si Si O Hf O O Hf Hf Hf O O Hf Hf O O O O Hf O O O O Hf Hf Hf Hf Hf O O O O Hf Hf O O O Hf O Hf O O O Hf Hf O O Hf O O Hf O Hf O O O Hf Hf O O O O O O Hf O O O O O O O O O O P O P P O O P O P O In O O O O O In O P O O O O O O O", "tags": "01101110110101000101001000100111001000011100110111111101000100000100111121112212122111121122111111222112222212221121222222121221111122122212111111111111111111111111111111", "positions_angstrom": [[2.528, 2.356, 7.9], [2.908, 7.958, 10.927], [9.781, 0.511, 10.836], [9.384, 2.866, 5.627], [2.715, 3.786, 12.188], [0.122, 4.28, 11.936], [9.841, 10.196, 13.509], [5.701, 1.542, 8.285], [4.505, 1.453, 10.443], [1.607, 7.676, 10.049], [9.777, 0.232, 5.897], [0.864, 6.378, 10.656], [1.121, 2.605, 8.674], [9.84, 0.89, 12.46], [4.651, 5.591, 5.357], [5.046, 5.304, 8.512], [5.757, 1.38, 6.672], [9.666, 9.622, 10.011], [10.267, 6.33, 7.713], [8.484, 1.764, 12.696], [6.161, 8.542, 8.015], [0.676, 4.146, 8.517], [4.342, 8.082, 13.044], [8.3, 8.687, 6.345], [2.06, 7.514, 8.498], [2.782, 2.344, 6.281], [3.515, 10.229, 12.067], [6.246, 7.569, 5.572], [6.214, 5.723, 7.48], [8.544, 8.815, 10.933], [0.592, 8.907, 10.166], [10.072, 5.603, 11.213], [2.756, 3.814, 5.593], [6.211, 10.37, 6.198], [6.844, 2.458, 10.746], [10.495, 1.789, 7.832], [9.468, 9.701, 8.351], [2.093, 6.323, 6.188], [4.251, 1.66, 6.059], [5.33, 9.272, 10.376], [1.37, 2.469, 10.268], [6.93, 7.11, 10.203], [6.706, 8.83, 6.518], [8.045, 3.649, 6.214], [2.982, 8.723, 12.354], [6.349, 3.01, 13.414], [3.29, 5.213, 6.176], [6.662, 7.276, 12.754], [0.66, 1.879, 12.663], [4.707, 6.705, 9.293], [5.554, 3.37, 14.8], [5.334, 3.98, 9.403], [6.086, 0.532, 12.291], [9.005, 6.503, 12.054], [1.117, 7.121, 7.227], [6.939, 1.946, 12.309], [1.428, 1.684, 5.632], [7.371, 4.934, 5.385], [9.78, 4.975, 8.479], [1.223, 3.096, 11.763], [6.162, 5.963, 5.874], [6.855, 2.518, 6.237], [9.676, 9.382, 6.781], [8.59, 4.231, 7.654], [10.389, 1.69, 6.201], [5.739, 7.963, 9.468], [3.717, 4.89, 7.706], [0.492, 8.458, 6.535], [4.876, 0.096, 11.275], [9.168, 5.188, 9.934], [5.601, 2.397, 9.677], [7.815, 7.464, 11.493], [3.612, 8.959, 24.643], [4.954, 5.994, 16.809], [0.26, 2.849, 20.671], [8.099, 2.713, 17.566], [1.863, 2.558, 24.212], [1.864, 7.807, 24.21], [8.838, 6.324, 20.2], [7.115, 6.518, 24.579], [3.566, 0.065, 20.71], [3.612, 5.143, 23.112], [5.363, 7.806, 24.211], [3.556, 5.282, 20.978], [3.335, 4.902, 16.955], [4.438, 7.613, 17.88], [8.72, 4.607, 19.237], [0.117, 10.394, 23.112], [10.499, 0.232, 21.025], [1.266, 0.839, 18.856], [0.111, 3.709, 24.636], [5.362, 9.274, 22.823], [2.049, 1.888, 20.489], [5.337, 1.319, 20.433], [5.33, 6.254, 20.491], [0.27, 9.621, 19.335], [7.006, 3.775, 18.941], [9.509, 6.752, 18.12], [0.114, 6.519, 24.579], [3.615, 1.269, 24.585], [1.864, 4.022, 22.821], [5.392, 0.731, 17.034], [3.764, 9.02, 19.166], [8.866, 9.277, 22.819], [1.866, 1.296, 22.631], [8.867, 6.548, 22.625], [8.863, 2.556, 24.205], [0.114, 8.961, 24.636], [9.127, 1.822, 20.697], [7.11, 3.707, 24.632], [5.36, 1.294, 22.625], [7.114, 1.267, 24.576], [7.448, 9.264, 19.421], [2.028, 6.527, 20.518], [5.363, 6.545, 22.627], [5.534, 2.129, 18.51], [5.362, 2.557, 24.206], [8.863, 4.026, 22.817], [8.869, 1.298, 22.623], [0.113, 5.142, 23.11], [1.866, 6.544, 22.627], [7.114, 10.391, 23.11], [9.777, 1.207, 16.518], [3.613, 3.71, 24.638], [1.8, 5.581, 18.752], [7.112, 5.143, 23.11], [3.613, 10.392, 23.116], [0.149, 5.861, 20.952], [9.237, 8.5, 20.053], [6.825, 7.576, 20.09], [3.856, 2.583, 20.763], [7.13, 0.029, 20.991], [1.866, 9.271, 22.819], [8.865, 7.809, 24.207], [5.678, 5.298, 18.622], [3.613, 6.518, 24.582], [0.114, 1.268, 24.582], [5.361, 4.024, 22.816], [5.565, 10.076, 18.94], [7.114, 8.959, 24.636], [7.047, 5.246, 20.991], [3.369, 10.431, 17.588], [7.18, 2.546, 20.503], [9.499, 7.67, 15.684], [3.316, 4.753, 13.296], [1.657, 8.56, 13.154], [2.128, 4.433, 17.814], [5.272, 6.937, 13.386], [6.044, 4.51, 15.827], [7.398, 0.419, 16.848], [2.959, 10.15, 16.064], [2.365, 5.715, 13.841], [8.543, 1.28, 17.378], [2.458, 3.13, 18.586], [1.152, 1.95, 17.069], [1.77, 8.374, 19.532], [10.185, 9.13, 17.489], [4.018, 3.793, 14.275], [7.794, 8.404, 17.506], [0.997, 4.011, 16.858], [0.361, 8.886, 14.659], [5.325, 2.044, 15.651], [9.231, 7.921, 17.182], [4.667, 5.601, 12.71], [8.855, 0.676, 18.849], [5.336, 6.827, 14.884], [4.368, 10.054, 15.493], [3.914, 7.722, 20.64], [2.059, 8.939, 15.951], [2.194, 0.921, 15.629]]}, "structure_after_r2SCAN": {"cell_angstrom": [10.5, 10.5, 30.0], "elements": "O O O O O O O O O Si O O Si Si O Si Si Si O O O O O O O Si O O O O O Si O O O O O O O O O O Si Si Si O Si O O O Si O O O Si Si O O Si Si Si O Si O Si Si O O Si O Si Si O Hf O O Hf Hf Hf O O Hf Hf O O O O Hf O O O O Hf Hf Hf Hf Hf O O O O Hf Hf O O O Hf O Hf O O O Hf Hf O O Hf O O Hf O Hf O O O Hf Hf O O O O O O Hf O O O O O O O O O O P O P P O O P O P O In O O O O O In O P O O O O O O O", "tags": "01101110110101000101001000100111001000011100110111111101000100000100111121112212122111121122111111222112222212221121222222121221111122122212111111111111111111111111111111", "positions_angstrom": [[2.528, 2.356, 7.9], [2.908, 8.133, 10.826], [10.048, 0.447, 10.758], [9.384, 2.866, 5.627], [2.805, 3.776, 12.073], [0.181, 4.235, 11.977], [10.063, 10.057, 13.375], [5.701, 1.542, 8.285], [4.646, 1.476, 10.512], [1.632, 7.598, 10.049], [9.777, 0.232, 5.897], [1.111, 6.199, 10.674], [1.121, 2.605, 8.674], [10.07, 0.792, 12.386], [4.651, 5.591, 5.357], [5.046, 5.304, 8.512], [5.757, 1.38, 6.672], [9.67, 9.58, 9.989], [10.267, 6.33, 7.713], [8.708, 1.666, 12.563], [6.161, 8.542, 8.015], [0.676, 4.146, 8.517], [4.496, 7.926, 12.803], [8.3, 8.687, 6.345], [2.06, 7.514, 8.498], [2.782, 2.344, 6.281], [3.724, 10.221, 12.143], [6.246, 7.569, 5.572], [6.214, 5.723, 7.48], [8.458, 8.957, 10.93], [0.398, 8.588, 10.178], [10.219, 5.573, 11.209], [2.756, 3.814, 5.593], [6.211, 10.37, 6.198], [7.083, 2.34, 10.511], [10.495, 1.789, 7.832], [9.468, 9.701, 8.351], [2.093, 6.323, 6.188], [4.251, 1.66, 6.059], [5.418, 9.238, 10.369], [1.399, 2.465, 10.252], [7.095, 7.099, 10.066], [6.706, 8.83, 6.518], [8.045, 3.649, 6.214], [3.132, 8.721, 12.31], [6.586, 3.016, 13.023], [3.29, 5.213, 6.176], [6.813, 7.16, 12.589], [0.843, 1.822, 12.655], [4.763, 6.682, 9.354], [5.822, 3.158, 14.436], [5.377, 3.977, 9.406], [6.341, 0.46, 12.174], [9.221, 6.629, 11.944], [1.117, 7.121, 7.227], [7.202, 1.853, 12.072], [1.428, 1.684, 5.632], [7.371, 4.934, 5.385], [9.78, 4.975, 8.479], [1.306, 3.077, 11.749], [6.162, 5.963, 5.874], [6.855, 2.518, 6.237], [9.676, 9.382, 6.781], [8.59, 4.231, 7.654], [10.389, 1.69, 6.201], [5.817, 7.936, 9.46], [3.717, 4.89, 7.706], [0.492, 8.458, 6.535], [5.037, 0.076, 11.269], [9.255, 5.17, 9.966], [5.691, 2.398, 9.652], [7.95, 7.475, 11.378], [4.06, 8.59, 24.031], [5.411, 5.709, 16.463], [0.788, 2.542, 20.303], [8.598, 2.398, 17.004], [2.311, 2.19, 23.601], [2.312, 7.438, 23.599], [9.262, 5.891, 19.674], [7.563, 6.149, 23.968], [4.005, -0.251, 20.216], [4.06, 4.774, 22.5], [5.812, 7.438, 23.6], [3.979, 4.998, 20.305], [3.792, 4.653, 16.585], [4.962, 7.112, 17.88], [9.338, 3.95, 19.0], [0.565, 10.025, 22.5], [10.926, -0.111, 20.382], [1.614, 0.594, 18.255], [0.559, 3.34, 24.024], [5.81, 8.905, 22.211], [2.49, 1.565, 19.923], [5.816, 0.996, 19.868], [5.716, 6.046, 19.841], [0.646, 9.328, 18.645], [7.518, 3.414, 18.486], [9.51, 6.214, 17.546], [0.562, 6.151, 23.967], [4.063, 0.9, 23.973], [2.312, 3.654, 22.209], [5.863, 0.404, 16.52], [4.161, 8.766, 18.793], [9.314, 8.909, 22.207], [2.314, 0.927, 22.019], [9.315, 6.18, 22.013], [9.311, 2.188, 23.594], [0.562, 8.592, 24.025], [9.626, 1.601, 20.132], [7.559, 3.338, 24.02], [5.808, 0.926, 22.013], [7.563, 0.899, 23.964], [7.88, 8.895, 18.925], [2.457, 6.269, 19.948], [5.811, 6.177, 22.016], [6.083, 1.813, 17.958], [5.81, 2.188, 23.594], [9.311, 3.657, 22.206], [9.317, 0.929, 22.011], [0.561, 4.774, 22.499], [2.314, 6.176, 22.016], [7.562, 10.022, 22.498], [10.256, 0.814, 15.991], [4.061, 3.341, 24.027], [2.067, 5.435, 18.126], [7.56, 4.774, 22.499], [4.061, 10.023, 22.505], [0.6, 5.548, 20.378], [9.72, 8.105, 19.402], [7.326, 7.282, 19.754], [4.312, 2.246, 20.123], [7.56, -0.334, 20.417], [2.314, 8.902, 22.207], [9.313, 7.441, 23.596], [6.296, 4.962, 18.105], [4.061, 6.149, 23.971], [0.562, 0.899, 23.971], [5.809, 3.655, 22.205], [6.01, 9.742, 18.415], [7.562, 8.59, 24.024], [7.441, 4.886, 20.356], [3.851, 10.328, 17.246], [7.593, 2.168, 20.032], [9.579, 7.189, 15.125], [3.518, 4.635, 13.185], [1.901, 8.476, 13.219], [2.473, 4.242, 17.287], [5.425, 6.808, 13.171], [6.399, 4.265, 15.437], [7.865, 0.092, 16.272], [3.324, 9.954, 15.783], [2.676, 5.603, 13.872], [8.998, 0.953, 16.825], [2.704, 2.953, 18.11], [1.534, 1.779, 16.516], [2.178, 8.132, 18.942], [10.314, 8.606, 16.886], [4.253, 3.567, 14.023], [7.89, 7.961, 16.964], [1.453, 3.824, 16.215], [0.492, 8.756, 14.628], [5.698, 1.744, 15.158], [9.29, 7.408, 16.609], [4.843, 5.461, 12.527], [9.283, 0.352, 18.296], [5.536, 6.708, 14.665], [4.686, 9.645, 15.161], [4.256, 7.5, 20.293], [2.289, 8.857, 15.933], [2.69, 0.724, 15.192]]}, "run_times": ["melt and quench of 2 cells with the learned potential PET-MAD, 64 runs (170 atoms): 2,141 to 4,055 s each on 4 vCPUs (AMD EPYC, Intel Xeon).", "r²SCAN relaxation, 128 runs (170 atoms): 120 to 1,456 s each on 16 vCPUs (AMD EPYC, Intel Xeon).", "HSE06 single point, 4 runs (170 atoms): 403 to 1,291 s each on 16 vCPUs (AMD EPYC, Intel Xeon)."]}